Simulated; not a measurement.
{"series": "The residual resistivity of metals with Cl on sites of the host, about 3 for each 100 of all the crystal's sites", "what_changes": "the host", "about": "These values are gathered from the members' own records, and the series may have further members that aren't given here. A pair of members is compared in the methods that have both. The methods disagree on it if two put it in opposite orders, each by more than any stated margin, and it's otherwise too close to tell if one is within that margin. Signs are counted likewise. A percentage is null where the mean size is within the margin. Agreement between methods doesn't show that they're right.", "quantities": [{"quantity": "the residual resistivity, in µΩ·cm", "methods_and_checks": ["The Kubo–Greenwood formula on plane-wave DFT in VASP, with our own extrapolation from an added scattering rate η to none, in three random supercells of about 200 sites, with their atoms at rest after relaxations by a learned potential and then PBEsol. The cells' scatter leaves a value unsure by several per cent or more, in all the methods alike, so close members' order is unsure. We didn't calculate whether a crystal would hold so much disorder. We compared about 680 of our results with about 3 defects for each 100 sites, in PBEsol, with the dilute limit by another method and program, which they needn't match exactly. In hosts with ample carriers, about 530 defects with no spin gave a median of 0.99 times that limit, with four fifths between 0.78 and 1.22 times, and all between 0.3 and 2.5. Another 70 weak scatterers, whose limit is under 5 µΩ·cm, gave 0.8 to 2.3 times, and 34 that were run with spin 0.2 to 1.9. In semimetals and other hosts with few carriers, 46 gave 0.1 to 3.3 times. That leaves out the cases that we call unresolved and ten whose guests lay in another place, and no larger amount was compared. The functionals share these errors, so their spread is no bound on them. This method narrowly passed its lab check on crystals. r²SCAN (or PBEsol, for three with moments) was off by a factor of 1.32 on average, where our limit for passing is 1.35, against the measured residual resistivities of 21 crystals with 2 to 26% of vacancies or solutes. It gave 0.6 to 1.3 times the measured value, but 3.5 times for one nitride whose perfect crystal is unstable. It put in the right order all ten pairs that differ only in amount, and whose measured values differ by over 20%. None had interstitials or exchanged atoms, and none was of NiAl, TiN, Ru, Mo, Rh or Ir."], "members": [{"member": "Cu (fcc), with 2.9 for each 100 of all its sites", "r²SCAN": 20.6, "PBEsol": 20.5, "LDA": 20.4}, {"member": "Ir (fcc), with 2.9 for each 100 of all its sites", "r²SCAN": 14.7, "PBEsol": 14.7, "LDA": 14.6}, {"member": "Mo (bcc), with 3.0 for each 100 of all its sites", "r²SCAN": 29.5, "PBEsol": 27.7, "LDA": 27.3}, {"member": "Rh (fcc), with 2.9 for each 100 of all its sites", "r²SCAN": 11.7, "PBEsol": 11.8, "LDA": 11.8}, {"member": "Ru (hcp), with 3.1 for each 100 of all its sites", "r²SCAN": 27.5, "PBEsol": 27.6, "LDA": 27.3}, {"member": "W (bcc), with 3.0 for each 100 of all its sites", "note": "Spin–orbit coupling, which these values lack, raised the resistivity of a lone defect of their sort by 37% in our other runs.", "r²SCAN": 37.9, "PBEsol": 34.8, "LDA": 34.3}], "agreement": {"margin": 2.0, "all methods": {"on_each_member's_sign": {"agree": 6, "disagree": 0}, "on_each_pair's_order": {"agree": 14, "disagree": 0, "too_close_to_tell": 1}}, "PBEsol against r²SCAN": {"on_each_member's_sign": {"agree": 6, "disagree": 0}, "on_each_pair's_order": {"agree": 14, "disagree": 0, "too_close_to_tell": 1}, "mean_difference": -0.8, "mean_absolute_difference_as_percent_of_the_mean_size": 3.7, "mean_absolute_difference_in_changes_between_members_as_percent_of_their_mean_size": 12.0}, "LDA against r²SCAN": {"on_each_member's_sign": {"agree": 6, "disagree": 0}, "on_each_pair's_order": {"agree": 14, "disagree": 0, "too_close_to_tell": 1}, "mean_difference": -1.03, "mean_absolute_difference_as_percent_of_the_mean_size": 4.5, "mean_absolute_difference_in_changes_between_members_as_percent_of_their_mean_size": 13.6}}}]}